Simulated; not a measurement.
{"formula": "SnB4S7", "space_group": "Pmn2_1", "property": "Raman spectrum", "method": {"name": "harmonic modes at Γ, from force constants, Born charges and Raman tensors by perturbation theory in r²SCAN, with Placzek's formula for a powder's areas at 532 nm and 300 K, off resonance", "program": "The DFT code, with our own scripts for the modes, their symmetries and their areas", "known_error": "In our tests on 40 insulators, half of 110 measured Raman lines were met within 1.4%, and nine in ten within 7%; the line of largest area was the one that is measured strongest in 8 of 10 crystals (whose spectra we took from memory), and no efficiency was set against a measured one."}, "notes": ["Strongest means of largest area. Widths aren't calculated, and a narrow line may stand taller.", "Only a few kinds of bond are examined in naming a mode's motion, so it may also stretch others.", "Polar modes are given at their transverse frequencies, with only the Raman area that is scattered within about 15 cm⁻¹ of those. Their longitudinal and oblique waves scatter at other frequencies, and are left out of the lines, the total and the shares.", "Stability away from Γ wasn't calculated.", "The values leave out spin–orbit coupling.", "The remaining notes are on the crystal's structure and ground state.", "The gap in r²SCAN is typically 20 to 30% too narrow, by our tests."], "caution": "Some of these results are doubtful; see the notes after them.", "structure": {"cell": {"a": 13.354, "b": 5.501, "c": 5.324}, "sites": [["Sn", "2a", 0, 0.1231, 0], ["B", "4b", 0.1255, 0.6624, 0.2742], ["B", "4b", 0.2485, 0.1706, 0.2949], ["S", "2a", 0, 0.8109, 0.3895], ["S", "4b", 0.1277, 0.3321, 0.3823], ["S", "4b", 0.128, 0.7092, 0.9178], ["S", "4b", 0.2388, 0.8371, 0.4182]], "relaxed_in": "r²SCAN", "starting_structure": "a calculated one from the Alexandria database"}, "values": {"lines_allowed_by_symmetry": 69, "strongest_line_cm-1": 223, "strongest_line_percent_of_area": 18, "strongest_line_efficiency_1e-9_per_cm_per_sr": 500, "total_efficiency_1e-9_per_cm_per_sr": 2800, "lines": [{"frequency_cm-1": 59, "symmetry": "A1", "area_percent_of_strongest": 36, "kinetic_energy_and_motion": "Sn 86%"}, {"frequency_cm-1": 60, "symmetry": "B2", "area_percent_of_strongest": 7, "kinetic_energy_and_motion": "Sn 91%"}, {"frequency_cm-1": 78, "symmetry": "A2", "area_percent_of_strongest": 4, "kinetic_energy_and_motion": "S 56%, Sn 32%"}, {"frequency_cm-1": 91, "symmetry": "B1", "area_percent_of_strongest": 21, "kinetic_energy_and_motion": "S 46%, Sn 45%"}, {"frequency_cm-1": 99, "symmetry": "A1", "area_percent_of_strongest": 64, "kinetic_energy_and_motion": "Sn 67%, S 27%"}, {"frequency_cm-1": 102, "symmetry": "A2", "area_percent_of_strongest": "<1", "kinetic_energy_and_motion": "Sn 59%, S 34%"}, {"frequency_cm-1": 106, "symmetry": "B2", "area_percent_of_strongest": 9, "kinetic_energy_and_motion": "Sn 62%, S 31%"}, {"frequency_cm-1": 118, "symmetry": "B1", "area_percent_of_strongest": 2, "kinetic_energy_and_motion": "S 64%, Sn 23%"}, {"frequency_cm-1": 147, "symmetry": "B2", "area_percent_of_strongest": "<1", "kinetic_energy_and_motion": "S 83%, B 16%"}, {"frequency_cm-1": 167, "symmetry": "A1", "area_percent_of_strongest": 8, "kinetic_energy_and_motion": "S 87%"}, {"frequency_cm-1": 173, "symmetry": "A2", "area_percent_of_strongest": 1, "kinetic_energy_and_motion": "S 84%"}, {"frequency_cm-1": 176, "symmetry": "B1", "area_percent_of_strongest": 2, "kinetic_energy_and_motion": "S 97%"}, {"frequency_cm-1": 184, "symmetry": "B2", "area_percent_of_strongest": 11, "kinetic_energy_and_motion": "S 83%"}, {"frequency_cm-1": 188, "symmetry": "A2", "area_percent_of_strongest": 1, "kinetic_energy_and_motion": "S 89%"}, {"frequency_cm-1": 189, "symmetry": "A1", "area_percent_of_strongest": 17, "kinetic_energy_and_motion": "S 90%"}, {"frequency_cm-1": 213, "symmetry": "B2", "area_percent_of_strongest": "<1", "kinetic_energy_and_motion": "S 93%"}, {"frequency_cm-1": 218, "symmetry": "A2", "area_percent_of_strongest": "<1", "kinetic_energy_and_motion": "S 93%"}, {"frequency_cm-1": 223, "symmetry": "A1", "area_percent_of_strongest": 100, "kinetic_energy_and_motion": "S 87%"}, {"frequency_cm-1": 224, "symmetry": "B1", "area_percent_of_strongest": 24, "kinetic_energy_and_motion": "S 87%"}, {"frequency_cm-1": 249, "symmetry": "A1", "area_percent_of_strongest": 12, "kinetic_energy_and_motion": "S 96%"}, {"frequency_cm-1": 251, "symmetry": "A2", "area_percent_of_strongest": "<1", "kinetic_energy_and_motion": "S 84%, B 16%"}, {"frequency_cm-1": 260, "symmetry": "A1", "area_percent_of_strongest": 27, "kinetic_energy_and_motion": "S 95%"}, {"frequency_cm-1": 261, "symmetry": "B2", "area_percent_of_strongest": "<1", "kinetic_energy_and_motion": "S 94%"}, {"frequency_cm-1": 261, "symmetry": "B2", "area_percent_of_strongest": "<1", "kinetic_energy_and_motion": "S 96%"}, {"frequency_cm-1": 264, "symmetry": "B1", "area_percent_of_strongest": "<1", "kinetic_energy_and_motion": "S 95%"}, {"frequency_cm-1": 287, "symmetry": "A2", "area_percent_of_strongest": "<1", "kinetic_energy_and_motion": "S 93%"}, {"frequency_cm-1": 298, "symmetry": "B2", "area_percent_of_strongest": "<1", "kinetic_energy_and_motion": "S 96%"}, {"frequency_cm-1": 309, "symmetry": "A1", "area_percent_of_strongest": 6, "kinetic_energy_and_motion": "S 90%"}, {"frequency_cm-1": 310, "symmetry": "B1", "area_percent_of_strongest": 5, "kinetic_energy_and_motion": "S 86%"}, {"frequency_cm-1": 317, "symmetry": "A1", "area_percent_of_strongest": 48, "kinetic_energy_and_motion": "S 88%"}, {"frequency_cm-1": 324, "symmetry": "A2", "area_percent_of_strongest": 1, "kinetic_energy_and_motion": "S 89%"}, {"frequency_cm-1": 339, "symmetry": "B1", "area_percent_of_strongest": 5, "kinetic_energy_and_motion": "S 91%"}, {"frequency_cm-1": 340, "symmetry": "B2", "area_percent_of_strongest": "<1", "kinetic_energy_and_motion": "S 91%"}, {"frequency_cm-1": 346, "symmetry": "A2", "area_percent_of_strongest": "<1", "kinetic_energy_and_motion": "S 86%"}, {"frequency_cm-1": 352, "symmetry": "A1", "area_percent_of_strongest": 19, "kinetic_energy_and_motion": "S 88%"}, {"frequency_cm-1": 361, "symmetry": "B1", "area_percent_of_strongest": "<1", "kinetic_energy_and_motion": "S 88%"}, {"frequency_cm-1": 382, "symmetry": "A2", "area_percent_of_strongest": 13, "kinetic_energy_and_motion": "S 88%"}, {"frequency_cm-1": 386, "symmetry": "A1", "area_percent_of_strongest": 10, "kinetic_energy_and_motion": "S 87%"}, {"frequency_cm-1": 388, "symmetry": "B2", "area_percent_of_strongest": "<1", "kinetic_energy_and_motion": "S 87%"}, {"frequency_cm-1": 406, "symmetry": "B1", "area_percent_of_strongest": "<1", "kinetic_energy_and_motion": "S 93%"}, {"frequency_cm-1": 410, "symmetry": "B2", "area_percent_of_strongest": "<1", "kinetic_energy_and_motion": "S 94%"}, {"frequency_cm-1": 430, "symmetry": "A1", "area_percent_of_strongest": 10, "kinetic_energy_and_motion": "S 95%"}, {"frequency_cm-1": 434, "symmetry": "A2", "area_percent_of_strongest": "<1", "kinetic_energy_and_motion": "S 97%"}, {"frequency_cm-1": 435, "symmetry": "B2", "area_percent_of_strongest": "<1", "kinetic_energy_and_motion": "S 97%"}, {"frequency_cm-1": 436, "symmetry": "B1", "area_percent_of_strongest": "<1", "kinetic_energy_and_motion": "S 99%"}, {"frequency_cm-1": 561, "symmetry": "B1", "area_percent_of_strongest": 9, "kinetic_energy_and_motion": "B 88%; stretches B–S"}, {"frequency_cm-1": 562, "symmetry": "A2", "area_percent_of_strongest": 2, "kinetic_energy_and_motion": "B 78%, S 22%; stretches B–S"}, {"frequency_cm-1": 563, "symmetry": "A1", "area_percent_of_strongest": 13, "kinetic_energy_and_motion": "B 77%, S 23%; stretches B–S"}, {"frequency_cm-1": 566, "symmetry": "B2", "area_percent_of_strongest": "<1", "kinetic_energy_and_motion": "B 87%; stretches B–S"}, {"frequency_cm-1": 582, "symmetry": "B1", "area_percent_of_strongest": 4, "kinetic_energy_and_motion": "B 81%, S 19%; stretches B–S"}, {"frequency_cm-1": 595, "symmetry": "A2", "area_percent_of_strongest": "<1", "kinetic_energy_and_motion": "B 86%; stretches B–S"}, {"frequency_cm-1": 604, "symmetry": "B2", "area_percent_of_strongest": 2, "kinetic_energy_and_motion": "B 87%; stretches B–S"}, {"frequency_cm-1": 610, "symmetry": "A1", "area_percent_of_strongest": 5, "kinetic_energy_and_motion": "B 83%, S 17%; stretches B–S"}, {"frequency_cm-1": 612, "symmetry": "A2", "area_percent_of_strongest": "<1", "kinetic_energy_and_motion": "B 76%, S 24%; stretches B–S"}, {"frequency_cm-1": 630, "symmetry": "B1", "area_percent_of_strongest": 3, "kinetic_energy_and_motion": "B 80%, S 20%; stretches B–S"}, {"frequency_cm-1": 637, "symmetry": "A1", "area_percent_of_strongest": 2, "kinetic_energy_and_motion": "B 82%, S 18%; stretches B–S"}, {"frequency_cm-1": 646, "symmetry": "A2", "area_percent_of_strongest": 11, "kinetic_energy_and_motion": "B 84%, S 16%; stretches B–S"}, {"frequency_cm-1": 652, "symmetry": "B2", "area_percent_of_strongest": 2, "kinetic_energy_and_motion": "B 77%, S 23%; stretches B–S"}, {"frequency_cm-1": 661, "symmetry": "B1", "area_percent_of_strongest": "<1", "kinetic_energy_and_motion": "B 86%; stretches B–S"}, {"frequency_cm-1": 666, "symmetry": "A1", "area_percent_of_strongest": 7, "kinetic_energy_and_motion": "B 85%; stretches B–S"}, {"frequency_cm-1": 690, "symmetry": "B2", "area_percent_of_strongest": 3, "kinetic_energy_and_motion": "B 89%; stretches B–S"}, {"frequency_cm-1": 697, "symmetry": "A2", "area_percent_of_strongest": 2, "kinetic_energy_and_motion": "B 84%, S 16%; stretches B–S"}, {"frequency_cm-1": 697, "symmetry": "A1", "area_percent_of_strongest": 6, "kinetic_energy_and_motion": "B 85%; stretches B–S"}, {"frequency_cm-1": 709, "symmetry": "B2", "area_percent_of_strongest": 3, "kinetic_energy_and_motion": "B 87%; stretches B–S"}, {"frequency_cm-1": 712, "symmetry": "B1", "area_percent_of_strongest": 6, "kinetic_energy_and_motion": "B 86%; stretches B–S"}, {"frequency_cm-1": 739, "symmetry": "A1", "area_percent_of_strongest": "<1", "kinetic_energy_and_motion": "B 85%; stretches B–S"}, {"frequency_cm-1": 739, "symmetry": "B1", "area_percent_of_strongest": 2, "kinetic_energy_and_motion": "B 84%, S 16%; stretches B–S"}, {"frequency_cm-1": 739, "symmetry": "A2", "area_percent_of_strongest": "<1", "kinetic_energy_and_motion": "B 86%; stretches B–S"}, {"frequency_cm-1": 773, "symmetry": "B2", "area_percent_of_strongest": "<1", "kinetic_energy_and_motion": "B 83%, S 17%; stretches B–S"}], "optical_modes_by_where_symmetry_allows_them": {"Raman": "17A2", "Raman and infrared": "18A1 + 16B1 + 18B2"}, "mean_electronic_permittivity": 7.07}, "ground_state": {"method": "r²SCAN", "program": "dft", "energy_above_hull_meV_per_atom": 16, "magnetic_order": "none"}, "notes_on_the_results": {"notes": ["A spectrum might not resolve the strongest and the line at 224.3 cm⁻¹. As one line, they would have an efficiency of 616 × 10⁻⁹ per cm and steradian, but only vibrations that symmetry makes equal count as one line here.", "In the vibration at 223 cm⁻¹, with the largest move of an atom taken as 0.1 Å, the first-order changes of length include −0.01 to +0.03 Å for B–S (1.89 to 2.01 Å long, and changing most at 1.95) and +0.06 to +0.08 Å for Sn–S (2.69 to 2.89 Å long, and changing most at 2.89).", "For the three strongest lines, the sites with at least 15% of the kinetic energy are: S3 (38%) and S2 (34%) in the A1 line at 223 cm⁻¹; Sn (67%) in the A1 line at 99 cm⁻¹; S4 (41%) and S2 (33%) in the A1 line at 317 cm⁻¹. An element's sites are numbered in the structure's order.", "With a least direct gap of only 2.66 eV in r²SCAN, the Raman strengths are rough, and in our test a gap of 1.2 eV gave ZnO the wrong strongest line. They grow fast as a gap narrows, so any error in the gap shows in them, and a laser of 2.33 eV that is near the real gap, or above it, gives other strengths, by resonance."]}, "run_times": {"this_property": ["r²SCAN DFPT Γ-point phonons, permittivity and Born charges with their ground state (24 atoms, 36 k-points, further k-points of its own for the field's response): 2.0 min on 16 vCPUs (Intel Xeon).", "r²SCAN DFPT Raman tensors and χ⁽²⁾ with their ground state (24 atoms, 40 k-points, 50-point k-mesh for the density and further k-points of its own for the field's response): 1.8 min on 16 vCPUs (AMD EPYC).", "Together these used 62 vCPU-minutes."]}}